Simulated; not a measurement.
{"formula": "Cs3Rb3Bi2", "space_group": "P3m1", "property": "relaxed structure and formation energy", "method": {"name": "r²SCAN+rVV10", "program": "dft"}, "notes": ["A learned potential took the relaxation's first steps, and DFT finished it. No distortion of lower symmetry was looked for, except any that an order of spins or orbitals brings, so the crystal may be unstable against one.", "The hull is built from a list of measured and predicted phases of these elements, in the same method. Most of those were relaxed by a learned potential and then loosely by DFT, which in a few left the potential's cell as it was.", "Without spin–orbit coupling, which lowers free atoms of Tl, Pb, Bi and Po, the cohesive energy is too high.", "A label such as Cs1 counts that element's sites, in the structure's order.", "The formation energy is relative to bcc Cs, bcc Rb and rhombohedral Bi.", "Our list of phases has no other structure of this formula, so none was compared.", "Without spin–orbit coupling, the gap in r²SCAN+rVV10 of a compound of Pb, Bi or Po can be far wider than the real one, as it is in PbTe and Bi₂Te₃.", "With spin–orbit coupling a gap in r²SCAN+rVV10 is usually too narrow, so it needn't be nearer the real one than the gap without."], "caution": "Some of these results are doubtful; see the notes after them.", "structure": {"cell": {"a": 6.455, "c": 11.768}, "sites": [["Cs", "1a", 0, 0, 0], ["Cs", "1a", 0, 0, 0.3309], ["Cs", "1b", "1/3", "2/3", 0.5002], ["Rb", "1b", "1/3", "2/3", 0.8335], ["Rb", "1c", "2/3", "1/3", 0.156], ["Rb", "1c", "2/3", "1/3", 0.6706], ["Bi", "1a", 0, 0, 0.6688], ["Bi", "1b", "1/3", "2/3", 0.1615]], "relaxed_in": "r²SCAN+rVV10", "before_relaxation": {"source": "a calculated one from the Open Quantum Materials Database", "space_group": "P3m1", "cell": {"a": 6.531, "c": 11.976}, "sites": [["Cs", "1a", 0, 0, 0], ["Cs", "1a", 0, 0, 0.3359], ["Cs", "1b", "1/3", "2/3", 0.5025], ["Rb", "1b", "1/3", "2/3", 0.8379], ["Rb", "1c", "2/3", "1/3", 0.1649], ["Rb", "1c", "2/3", "1/3", 0.6753], ["Bi", "1a", 0, 0, 0.6719], ["Bi", "1b", "1/3", "2/3", 0.1655]]}}, "values": {"formation_energy_eV_per_atom": -0.504, "energy_above_hull_meV_per_atom": 25, "cohesive_energy_eV_per_atom": 1.74, "band_gap_eV": 0.16, "gap_is_direct": false, "least_direct_gap_eV": 0.36, "density_g_per_cm3": 4.2, "volume_Å3_per_atom": 53.09, "magnetic_order": "none", "formation_energy_with_spin_orbit_eV_per_atom": -0.502, "band_gap_with_spin_orbit_eV": 0.0, "states_at_fermi_level_with_spin_orbit_per_eV_per_atom": null, "dimensions_of_bonding": 3, "is_polar": true, "nearest_neighbours_Å": {"Rb–Bi": 3.73, "Cs–Cs": 3.89, "Cs–Rb": 3.92}, "neighbours": {"Cs1": "1 Cs at 3.89 Å, 4 Bi (1 at 3.90 and 3 at 4.18 Å) and 6 Rb (3 at 4.15 and 3 at 4.21 Å)", "Cs2": "4 Cs (1 at 3.89 and 3 at 4.23 Å), 4 Bi (1 at 3.98 and 3 at 4.23 Å) and 3 Rb at 4.26 Å", "Cs3": "4 Rb (1 at 3.92 and 3 at 4.23 Å), 4 Bi (1 at 3.99 and 3 at 4.22 Å) and 3 Cs at 4.23 Å", "Rb1": "4 Bi (1 at 3.86 and 3 at 4.20 Å), 4 Cs (1 at 3.92 and 3 at 4.21 Å) and 3 Rb at 4.19 Å", "Rb2": "3 Bi at 3.73 Å and 6 Cs (3 at 4.15 and 3 at 4.26 Å)", "Rb3": "3 Bi at 3.73 Å, 3 Rb at 4.19 Å and 3 Cs at 4.23 Å", "Bi1": "6 Rb (3 at 3.73 and 3 at 4.20 Å) and 5 Cs (1 at 3.90, 1 at 3.98 and 3 at 4.22 Å)", "Bi2": "4 Rb (3 at 3.73 and 1 at 3.86 Å) and 7 Cs (1 at 3.99, 3 at 4.18 and 3 at 4.23 Å)"}, "lowest_mixture_of_other_formulas": [{"formula": "CsRb2Bi", "space_group": "Fm-3m", "share_of_atoms": 0.75, "formation_energy_eV_per_atom": -0.526, "structure_is_from": "the Materials Project"}, {"formula": "Cs3Bi", "space_group": "Fm-3m", "share_of_atoms": 0.25, "formation_energy_eV_per_atom": -0.538, "structure_is_from": "the Materials Project"}], "energy_above_that_mixture_meV_per_atom": 25}, "notes_on_the_results": {"notes": ["The values with spin–orbit coupling rest on a further run, with no atom moved. All the others leave it out. Its states at the Fermi level have no value with spin–orbit coupling, since the mesh of k-points doesn't resolve so few.", "With a gap as narrow as this crystal's, r²SCAN+rVV10 can put the wrong valley lowest, as it does in Ge.", "The relaxed crystal is itself among the listed phases, one from OQMD.", "No moments survive from a start with parallel spins.", "The band gap is indirect, from M to Γ. The least direct gap lies at Γ.", "With spin–orbit coupling it has no gap, as the valence and conduction bands overlap by at least 0.02 eV."], "on_the_method": {"known_error": "On compounds with a large volume per atom in our tests, it missed measured formation enthalpies by 0.06 eV per atom and volumes by 1.7% on average. Its competing phases and elements may have used any of our builds. Put on one zero, their energies agreed within 0.13 meV per atom in nine of ten, but about one magnetic run in fifty ended in another state."}}, "run_times": {"relaxation_and_ground_state": ["The learned potential PET-MAD, first guess at the structure, which DFT may not use (8 atoms): 12 s on 4 vCPUs (AMD EPYC).", "r²SCAN+rVV10 single point, 4 runs (8 atoms, 36 k-points): from 9 s (light settings) to 24 s (spin-polarised) on 4 vCPUs (Intel Xeon), summing to 61 s.", "r²SCAN+rVV10 relaxation, 2 runs (8 atoms): 13 s (144 k-points, 2 steps) and 21 s (75 k-points, 6 steps) on 16 vCPUs (Intel Xeon).", "r²SCAN+rVV10 single point with band energies (8 atoms, 75 k-points, bands at 68 k-points): 14 s on 16 vCPUs (Intel Xeon).", "r²SCAN+rVV10 single point with band energies (8 atoms, 75 k-points, bands at 21 k-points): 24 s on 4 vCPUs (Intel Xeon).", "r²SCAN+rVV10+SOC single point with band energies (8 atoms, 36 k-points, bands at 9 k-points): 13 s on 16 vCPUs (Intel Xeon).", "r²SCAN+rVV10+SOC single point with density of states (8 atoms, 75 k-points, 600-point k-mesh for the density of states): 2.4 min on 16 vCPUs (Intel Xeon).", "Together these used 61 vCPU-minutes."]}}